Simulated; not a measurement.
{"formula": "Ti2VAl3", "space_group": "Cmmm", "property": "surface energy and work function", "of": {"face": "(1 1 0)", "terminations": ["half a plane of Al, with V at 0.62 Å beneath it as cut", "half a plane of Al, with Ti at 0.65 Å, Al at 1.25 Å and Ti at 1.86 Å beneath it as cut"]}, "method": {"name": "r²SCAN on a slab", "program": "dft", "known_error": "In our r²SCAN tests on four faces of Fe and Ni, work functions were 0.25 to 1.0 eV too low, and Fe's mean surface energy matched measurement; other magnets' are untested."}, "notes": ["The slab was started in the crystal's magnetic order, and no other was tried at the face.", "The surface stress is rough: in our test on one face of a metal, it went from 0.8 to 1.9 N/m with the mesh and the thickness.", "The moments are sizes, for each element's outermost atoms, however deep those lie. Each is within a sphere whose radius is about 0.4 of its atom's shortest bond, so a change in that bond at the face changes the value by that alone.", "The cut leaves half of one plane on each side, and a face that ends in a whole plane can have very different values.", "The cut breaks 20.0 Ti–Al (2.82 to 2.86 Å), 12.0 Al–Al (2.78 to 2.80 Å), 12.0 V–Al (2.80 to 2.82 Å), 8.0 Ti–V (2.75 Å) and 4.0 Ti–Ti (2.86 Å) bonds per nm², for the two new faces together.", "The slab's two sides differ, so its energy and stress are their means, and any pair of numbers is in the order of the terminations.", "The slab is bare and stoichiometric. A learned potential (PET-OMat) chose its cut and starting positions, from which r²SCAN relaxed it, with its middle held. A reconstruction may have been missed, and no other thickness was tried.", "The remaining notes are on the crystal's structure and ground state.", "r²SCAN can give a metal moments that are too large, or that the real one lacks, and can choose the wrong order."], "structure": {"cell": {"a": 3.957, "b": 11.754, "c": 4.031}, "sites": [["Ti", "4i", 0, 0.3378, 0], ["V", "2a", 0, 0, 0], ["Al", "2c", 0.5, 0, 0.5], ["Al", "4j", 0, 0.1657, 0.5]], "relaxed_in": "r²SCAN", "starting_structure": "a calculated one from the Alexandria database", "slab": {"atoms": 36, "thickness_A": 11.3, "surface_cell": {"a": 7.4, "b": 7.4, "gamma": 113.9}}}, "values": {"mean_surface_energy_J_per_m2": 2.06, "work_function_eV": [4.11, 4.0], "mean_tensile_surface_stress_averaged_over_directions_N_per_m": 1.1, "outer_atoms_move_out_from_slab_middle_A": [{"Al": -0.11}, {"Al": -0.15}], "moment_within_spheres_of_topmost_atoms_μB": [{"V": 2.35, "Ti": 0.51}, {"V": 1.34, "Ti": 1.14}], "their_moment_within_spheres_in_the_crystal_μB": [{"V": 1.54, "Ti": 0.72}, {"V": 1.54, "Ti": 0.72}]}, "ground_state": {"method": "r²SCAN", "program": "dft", "energy_above_hull_meV_per_atom": 7, "magnetic_order": "antiferromagnetic"}, "notes_on_the_results": {"notes": ["Another cut of this face gives 2.08 J/m², as the mean of its two sides.", "Another cut of this face gives 2.07 J/m²."]}, "run_times": {"this_property": ["The learned potential PET-OMat, first guess at the structure, which DFT may not use (12 atoms): 11 s on 4 vCPUs (AMD EPYC).", "The learned potential PET-OMat, screening and relaxations of candidate slabs, 3 runs (at most 96 atoms): from 40 s (1 face) to 94 s (13 faces) on 16 vCPUs (Intel Xeon), summing to 3.4 min.", "r²SCAN relaxation in a fixed cell, 5 runs (spin-polarised, cell with vacuum): from 17 s (24 atoms, 50 k-points, 4 steps) to 2.0 min (36 atoms, 25 k-points, 5 steps) on 16 vCPUs, summing to 6.1 min.", "r²SCAN single point, 9 runs (spin-polarised): from 17 s (24 atoms, 98 k-points, cell with vacuum) to 5.4 min (36 atoms, 64 k-points, cell with vacuum) on 16 vCPUs, summing to 13 min.", "Together these used 6.1 vCPU-hours.", "These runs were for 5 cuts of its faces together."]}}